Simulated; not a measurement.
{"formula": "Bi3AuO6", "space_group": "P2/m", "property": "band gap", "method": {"name": "HSE06, without phonons or spin–orbit coupling, but for the values that name the coupling", "program": "dft", "known_error": "In our tests on 150 semiconductors to which it gave 1 to 4 eV, HSE06 missed the measured gap by 0.3 eV on average, and was up to about 1 eV too narrow in ionic ones."}, "notes": ["The change that spin–orbit coupling makes to the gap is from HSE06 made self-consistent with it.", "Coordinates of k are in the reciprocal axes of the conventional cell."], "values": {"band_gap_eV": 2.37, "gap_type": "indirect", "valence_top_at": "zone-boundary point k = (0.5, 0, −0.5)", "conduction_bottom_at": "zone-boundary point k = (0.5, 0.5, 0)", "least_direct_gap_eV": 2.42, "least_direct_gap_at": "zone-boundary point k = (0.5, 0.5, 0)", "band_gap_with_spin_orbit_eV": 2.38, "gap_type_with_spin_orbit": "indirect, but nearly direct", "least_direct_gap_with_spin_orbit_eV": 2.41}, "structure": {"cell": {"a": 3.981, "b": 5.66, "c": 6.98, "beta": 100.2}, "sites": [["Bi", "1a", 0, 0, 0], ["Bi", "2n", 0.3904, 0.5, 0.7389], ["Au", "1c", 0, 0, 0.5], ["O", "2j", 0.5, 0.2674, 0], ["O", "4o", 0.0679, 0.2424, 0.3016]], "relaxed_in": "r²SCAN", "starting_structure": "a calculated one, made by putting other elements into a structure from the Materials Project or the Crystallography Open Database and relaxing it with the learned potential PET-OMat"}, "ground_state": {"method": "r²SCAN", "program": "dft", "energy_above_hull_meV_per_atom": 24, "band_gap_eV": 1.47, "band_gap_with_spin_orbit_eV": 1.46, "magnetic_order": "none"}, "notes_on_the_results": {"notes": ["The remaining notes are on the crystal's structure and ground state.", "The crystal's relaxation began in space group P-1 with 10 atoms in the primitive cell, and ended within 0.03 Å of the higher symmetry of space group P2/m."]}, "run_times": {"this_property": ["HSE06 single point with band energies, 2 runs (10 atoms): 14 s (30 k-points, bands at 2 k-points) and 41 s (108 k-points, bands at 6 k-points) on 16 vCPUs.", "HSE06+SOC single point with band energies (10 atoms, 30 k-points, bands at 2 k-points): 82 s on 16 vCPUs (Intel Xeon).", "Together these used 37 vCPU-minutes."]}}